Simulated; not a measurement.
{"formula": "Ta3Sb", "space_group": "Pm-3n", "property": "Seebeck coefficient against doping and temperature", "of": {"carriers": "electrons"}, "method": {"name": "Boltzmann equation at a constant relaxation time, on r²SCAN's bands with spin–orbit coupling", "program": "The DFT code and BoltzTraP2 26.3.1", "known_error": "In our tests on six undoped semimetals at 300 K, it had the wrong sign in four, and missed the measured coefficients by 9 to 177 μV/K. In later tests with the DFT code on ScAs and WSi₂, whose bands overlap by over 1 eV, it had the right signs, and missed their small coefficients by up to 7 μV/K. Our only test on a doped crystal whose bands overlap by over 0.1 eV in r²SCAN was Cu₃SbSe₄, which is really a semiconductor, and there it missed measured coefficients by up to 340 μV/K."}, "notes": ["BoltzTraP2 interpolated the bands from 462 k-points that symmetry leaves distinct, and misses further points near the edges by about 1 meV.", "Each mass is that of one parabolic band with as many electrons and the same conductivity or Seebeck coefficient. Those are of the electrons alone, and count the undoped crystal's own among them.", "While one sign of carrier conducts, the coefficient depends on how the relaxation time changes with energy, and not on its length. The second set of values has scattering in proportion to the density of states, which in doped crystals missed measurements by more, nearly always falling short, and sometimes had the wrong sign. Among undoped semimetals it had the measured sign in CoSi, NbP, NbAs, TaAs and ScAs, but on r²SCAN's bands not in Fe₂VAl.", "Doping only moves the Fermi level in the static crystal's bands, which is crude at 10²¹ per cm³. Phonon drag and polarons are left out, and whether the crystal can be so doped or so heated isn't calculated."], "caution": "Some of these results are doubtful; see the notes after them.", "structure": {"cell": {"a": 5.27}, "sites": [["Ta", "6c", 0.25, 0, 0.5], ["Sb", "2a", 0, 0, 0]], "relaxed_in": "r²SCAN", "starting_structure": "a measured one from the Crystallography Open Database"}, "values": {"net_doping_per_cm3": [1e+18, 1e+19, 1e+20, 1e+21], "seebeck_coefficient_microvolt_per_K": {"300 K": [6, 5, 4, -12], "600 K": [12, 12, 9, -20], "900 K": [14, 14, 11, -21]}, "seebeck_coefficient_with_scattering_by_density_of_states_microvolt_per_K": {"300 K": [-16, -16, -16, -21], "600 K": [-30, -30, -31, -38], "900 K": [-42, -42, -43, -47]}, "conductivity_over_relaxation_time_1e18_per_ohm_m_s": {"300 K": [65, 65, 65, 68], "600 K": [73, 73, 72, 75], "900 K": [84, 84, 84, 86]}, "undoped_seebeck_coefficient_microvolt_per_K": {"300 K": 6, "600 K": 13, "900 K": 14}, "undoped_seebeck_coefficient_with_scattering_by_density_of_states_microvolt_per_K": {"300 K": -16, "600 K": -30, "900 K": -42}, "undoped_conductivity_over_relaxation_time_1e18_per_ohm_m_s": {"300 K": 65, "600 K": 73, "900 K": 84}, "undoped_carriers_of_each_sign_per_cm3": {"300 K": 6.7e+20, "600 K": 8.1e+20, "900 K": 1e+21}, "fermi_level_above_the_conduction_band_bottom_eV": {"300 K": [0.13, 0.13, 0.13, 0.21], "600 K": [0.14, 0.14, 0.14, 0.21], "900 K": [0.15, 0.15, 0.16, 0.22]}, "conductivity_mass_in_electron_masses": {"300 K": [0.77, 0.77, 0.77, 0.72], "600 K": [0.74, 0.74, 0.74, 0.72], "900 K": [0.73, 0.73, 0.73, 0.73]}, "seebeck_mass_in_electron_masses": {"300 K": [2.1, 2.1, 2.1, 1.9], "600 K": [2.0, 2.0, 2.0, 1.9], "900 K": [1.9, 1.9, 1.9, 1.9]}, "highest_power_factor_over_relaxation_time_1e10_W_per_m_K2_s": {"300 K": 0.99, "600 K": 2.9, "900 K": 3.9}, "doping_at_that_power_factor_per_cm3": {"300 K": 1e+21, "600 K": 1e+21, "900 K": 1e+21}, "seebeck_coefficient_at_that_power_factor_microvolt_per_K": {"300 K": -12, "600 K": -20, "900 K": -21}, "overlap_of_these_bands_eV": 0.34}, "ground_state": {"method": "r²SCAN", "program": "dft", "energy_above_hull_meV_per_atom": 0, "magnetic_order": "none"}, "notes_on_the_results": {"notes": ["The undoped crystal's own electrons and holes change the coefficient by 10 μV/K or more up to 10²¹ per cm³ at 300 K, up to 10²¹ at 600 K and up to 10²¹ at 900 K, and the second set's often at heavier doping and lower temperature too. Those values, of which some even have their sign reversed, hang on the overlap, and on giving electrons and holes the same relaxation time. HSE06 gives these bands no gap.", "The bands have an overlap of 0.34 eV, against an overlap of 0.62 eV without spin–orbit coupling. A narrow gap or an overlap can change much with the method, and these results with it.", "Within 0.3 eV of their bottom, the conduction bands have minima at a point near k = (0.5, 0.5, 0.38) (6 valleys). Here k is in the reciprocal axes of the conventional cell. Valleys with a barrier of under 15 meV between them count as one.", "If the real crystal has a gap, even HSE06 may leave it too narrow or closed, since the structure was relaxed without one, which can move the bonds that set it.", "The undoped values hang on the overlap, and the coefficient above all on the assumption that electrons and holes have the same relaxation time. At 300, 600 and 900 K the two sets disagree even in its sign, so the bands alone don't settle it.", "The highest power factor is sought among the dopings of 10¹⁷ to 10²¹ per cm³ that give the coefficient the carriers' own sign, and leave the Fermi level within 0.5 eV of the overlap. At 300, 600 and 900 K it is still rising at one of those limits. At 300, 600 and 900 K its coefficient is under 100 μV/K in size, so the carriers' own conduction of heat would leave a poor thermoelectric."]}, "run_times": {"this_property": ["r²SCAN+SOC single point with band energies, 4 runs (8 atoms, 500 k-points): from 9 s (bands at 19 k-points) to 24 s (bands at 219 k-points) on 16 vCPUs (AMD EPYC), summing to 72 s.", "BoltzTraP2, band interpolation and Boltzmann transport (8 atoms, 11 bands, 462 irreducible k-points): 13 s on 4 vCPUs (AMD EPYC).", "BoltzTraP2, band interpolation and search for valleys (8 atoms, 11 bands, 462 irreducible k-points): 14 s on 4 vCPUs (AMD EPYC).", "Together these used 21 vCPU-minutes."]}}